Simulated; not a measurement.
{"formula": "Na5IBr4", "space_group": "I4/mmm", "property": "relaxed structure and formation energy", "method": {"name": "r²SCAN+rVV10", "program": "dft"}, "notes": ["A learned potential took the relaxation's first steps, and DFT finished it. No distortion of lower symmetry was looked for, except any that an order of spins or orbitals brings, so the crystal may be unstable against one.", "The values with spin–orbit coupling rest on a further run, with no atom moved. All the others leave it out.", "The hull is built from a list of measured and predicted phases of these elements, in the same method. Most of those were relaxed by a learned potential and then loosely by DFT, which in a few left the potential's cell as it was.", "A label such as Na1 counts that element's sites, in the structure's order.", "The formation energy is relative to bcc Na, solid I₂ and solid Br₂.", "The gap of a halide in r²SCAN+rVV10 is typically 25 to 35% too narrow, by our tests.", "With spin–orbit coupling a gap in r²SCAN+rVV10 is usually too narrow, so it needn't be nearer the real one than the gap without."], "values": {"formation_energy_eV_per_atom": -1.721, "energy_above_hull_meV_per_atom": 14, "cohesive_energy_eV_per_atom": 3.03, "band_gap_eV": 4.55, "gap_is_direct": false, "least_direct_gap_eV": 4.56, "density_g_per_cm3": 3.43, "volume_Å3_per_atom": 27.21, "magnetic_order": "none", "formation_energy_with_spin_orbit_eV_per_atom": -1.715, "band_gap_with_spin_orbit_eV": 4.26, "least_direct_gap_with_spin_orbit_eV": 4.26, "dimensions_of_bonding": 3, "is_polar": false, "nearest_neighbours_Å": {"Na–Br": 2.9, "Na–I": 3.01}, "neighbours": {"Na1": "4 I at 3.01 Å and 2 Br at 3.07 Å [NaI₄Br₂ octahedron]", "Na2": "6 Br (1 at 2.93, 1 at 2.94 and 4 at 3.01 Å) [NaBr₆ octahedron]", "Na3": "5 Br (1 at 2.90 and 4 at 3.01 Å) and 1 I at 3.15 Å [NaBr₅I octahedron]", "I": "6 Na (4 at 3.01 and 2 at 3.15 Å)", "Br1": "6 Na (1 at 2.94, 4 at 3.01 and 1 at 3.07 Å)", "Br2": "6 Na (1 at 2.90, 1 at 2.93 and 4 at 3.01 Å)"}, "lowest_mixture_of_other_formulas": [{"formula": "NaBr", "space_group": "Fm-3m", "share_of_atoms": 0.8, "formation_energy_eV_per_atom": -1.8, "structure_is_from": "the Materials Project"}, {"formula": "NaI", "space_group": "Fm-3m", "share_of_atoms": 0.2, "formation_energy_eV_per_atom": -1.472, "structure_is_from": "the Materials Project"}], "energy_above_that_mixture_meV_per_atom": 14}, "structure": {"cell": {"a": 4.261, "c": 29.975}, "sites": [["Na", "2a", 0, 0, 0], ["Na", "4e", 0, 0, 0.2006], ["Na", "4e", 0, 0, 0.395], ["I", "2b", 0, 0, 0.5], ["Br", "4e", 0, 0, 0.1026], ["Br", "4e", 0, 0, 0.2984]], "relaxed_in": "r²SCAN+rVV10", "before_relaxation": {"source": "a calculated one from the Alexandria database", "space_group": "I4/mmm", "cell": {"a": 4.357, "c": 30.652}, "sites": [["Na", "2a", 0, 0, 0], ["Na", "4e", 0, 0, 0.2007], ["Na", "4e", 0, 0, 0.3947], ["I", "2b", 0, 0, 0.5], ["Br", "4e", 0, 0, 0.1029], ["Br", "4e", 0, 0, 0.2983]]}}, "notes_on_the_results": {"notes": ["Through its 4 I and 2 Br, Na1 shares edges with 12 Na, and corners with 6 Na (Na–Br/I–Na 180°). Through its 6 Br, Na2 shares edges with 12 Na, and corners with 6 Na (Na–Br–Na 179 to 180°). Through its 1 I and 5 Br, Na3 shares edges with 12 Na, and corners with 6 Na (Na–Br/I–Na 177 to 180°).", "Another structure of this formula, one from Alexandria in space group C2/m, lies 5 meV per atom below the crystal. That structure has a formation energy of −1.726 eV per atom and 27.1 Å³ per atom, and is listed with 10 atoms in its primitive cell. On its own mesh of k-points, that structure's gap is 4.3 eV in r²SCAN+rVV10.", "No moments survive from a start with parallel spins.", "The band gap is indirect, from the zone-boundary point k = (0.5, 0, 0.5) to Γ. The least direct gap lies at Γ. Here k is in the reciprocal axes of the conventional cell."], "on_the_method": {"known_error": "On compounds with a large volume per atom in our tests, it missed measured formation enthalpies by 0.06 eV per atom and volumes by 1.7% on average. Its competing phases and elements may have used any of our builds. Put on one zero, their energies agreed within 0.13 meV per atom in nine of ten, but about one magnetic run in fifty ended in another state."}}, "run_times": {"relaxation_and_ground_state": ["The learned potential PET-MAD, first guess at the structure, which DFT may not use (10 atoms): 11 s on 4 vCPUs (AMD EPYC).", "r²SCAN+rVV10 single point, 3 runs (10 atoms): from 5 s (25 k-points) to 26 s (49 k-points, spin-polarised) on 4 vCPUs (Intel Xeon), summing to 49 s.", "r²SCAN+rVV10 relaxation (10 atoms, 49 k-points, 5 steps): 10 s on 4 vCPUs (Intel Xeon).", "r²SCAN+rVV10 single point with band energies, 2 runs (10 atoms, 49 k-points): 6 s (bands at 8 k-points) and 11 s (bands at 34 k-points) on 4 vCPUs (Intel Xeon).", "r²SCAN+rVV10+SOC single point with band energies, 2 runs (10 atoms, 25 k-points): 6 s (bands at 7 k-points) and 9 s (with a search for the band edges over many further k-points) on 16 vCPUs (Intel Xeon).", "Together these used 9.8 vCPU-minutes."]}}